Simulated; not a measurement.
{"property": "core-level binding energies and their shifts (XPS)", "surface": "Si(100)-(2×1), with one F on each dimer atom", "species": "ZrCp(NMe2)3 ((cyclopentadienyl)tris(dimethylamido)zirconium), adsorbed whole. Its Zr is bonded to 1 F of the surface; 1 of its N is bonded to 1 Si of the surface.", "structure_from": "r²SCAN+rVV10 in our DFT code relaxed it, after a search with a learned potential. It's the lowest structure found in which the adsorbate stays whole, but the search also met a lower product of a reaction. In that functional it lies at -1.51 eV from the clean slab and the free adsorbate.", "series": ["Core levels after adsorption of compounds of Zr on Si(100)-(2×1), with one F on each dimer atom, changing the ligands", "Core levels after adsorption of ZrCp(NMe2)3 on Si(100), changing how the surface is ended"], "slab": "The slab was cut from the bulk crystal, with 7 atomic layers and an H-capped back. The lowest 2 layers and their H are held. Here its cell has 56 Si, 39 H, 8 F, Zr, 11 C and 3 N in all, on 1.18 nm², which makes 0.85 of the added species per nm².", "definition": "A binding energy is the energy that takes one electron out of that atom's core shell, with the other electrons relaxed and the nuclei held, as in the main line of an X-ray photoelectron spectrum (XPS). It counts from the clean face's vacuum level, with the substrate's own lines held where they are on the clean face, as spectra are aligned in practice. A measured spectrum counts from the sample's Fermi level, and so lies several eV lower, so it's the distances between the lines here, the substrate's included, that compare with one. A shift is this line less the other, so that a positive one is a higher binding energy. Its initial-state part is the change in the depth of the shell's Kohn–Sham level without a hole, and its final-state part is the rest, which is negative where the hole is better screened. Satellites, multiplets and vibrations are left out.", "method": "Plane-wave PAW DFT in VASP 6.6.1, in r²SCAN, HSE06 and PBEsol, all on that one structure, with a cutoff of 450 eV, real-space projectors, Gaussian smearing of 0.05 eV, a shifted 2×2 mesh, and the Coulomb kernel cut off across the vacuum. The PAW files are Si_GW, H, F, Zr_sv, C and N_GW. Each energy is the difference of two self-consistent total energies, with and without the hole (ΔSCF). The hole is spherical and has no spin, and the rest of the core is frozen. The runs have no spin. The electron leaves the slab. Our own classical correction turns the thin slab, with a hole in every cell, into a thick solid with one hole. It treats the hole as a charge in a layered dielectric (after Komsa and Pasquarello, Phys. Rev. Lett. 110, 095505, 2013), whose permittivity is the slab's own answer to a field in r²SCAN. With a hole the bands' fillings are held, with few or no empty bands, so VASP's warnings of too few bands and of their order are expected. The energy is minimised until a step gains under 3 meV, or for at most 16 steps (twice, if those still gain over 30), in PBEsol from the ground state's orbitals, and then in each other functional from the last one's. That aims at the state which grows out of the ground state, though where the hole pulls an empty level down, electrons can drift into it. HSE06 took one point of that mesh, plus r²SCAN's change from there to the whole mesh. Charges are Bader's, from critic2, and count the hole's own. They're only a rough guide to a shift, since a hole makes its atom's basin swell, and the border between two atoms of one element moves easily. So a species' gain of Bader electrons overstates what the hole draws from the slab, most of all where its atom is bonded to the surface. A bond here is a distance within about 0.4 Å of the sum of two covalent radii.", "scale": "The calculation gives only differences, so each functional is made to match one measured line of each element, which no shift depends on: Zr 3d5/2 at 178.8 eV from the Fermi level in zirconium (as given by the X-Ray Data Booklet), with HSE06 made to match r²SCAN on ZrCl4 gas instead; N 1s at 405.52 eV in NH3 gas (as given by Jana and Herbert, 2023); C 1s at 290.84 eV in CH4 gas (as given by Wang and Chong, 2025); Si 2p3/2 at 107.1 eV in SiH4 gas (our estimate from the 107.3 eV that Ozaki et al., 2016 give for Si 2p, which we take for the doublet's centre); F 1s at 694.31 eV in HF gas (as given by Beach, 1985). ", "known_errors": "Our lab check was on bare and ended faces of Si, Ge, diamond and SiC, small organic molecules on Si and Ge, and bare III–V faces. r²SCAN missed 31 measured shifts between two lines of one element in one sample by 0.12 eV on average, or 25% of their mean size (HSE06 by 0.12 eV and PBEsol by 0.14 eV), and by 0.6 at most, and had the right sign in 24 of the 25 of 0.2 eV or more. It missed 6 distances between lines of unlike elements by 0.17 eV on average, or 0.06% (HSE06 by 0.16 eV and PBEsol by 0.24 eV), and by 0.3 at most. In a change of those from one species or surface to another it missed by 0.23 eV, or 25% of the changes' mean size. That met our own marks. It had no case like this one, with such a species on this sort of substrate, so these values' errors may be larger. A transition metal's own line in a compound is less sure: r²SCAN missed 6 measured shifts of Ti, Cr, Fe and Co between gases by 0.45 eV on average, or 18% (HSE06 by 0.30 eV). The scale of Zr is set in a metallic crystal, and carries over to other materials less well. On such scales r²SCAN's binding energies of gases were off from measurements by -0.1 to +0.1 eV for Sn, -1.2 to -0.3 eV for Ti, -1.1 to -0.3 eV for Cr, +0.3 to +0.4 eV for Fe and +0.2 to +0.9 eV for Co (at most 0.3%), and no other element was tested. A distance between such a line and another element's has that error too, and shifts between like compounds should be surer. On the molecules by which we chose the PAW files, r²SCAN's shifts differed on average from those of all-electron PySCF, whose whole core relaxes, by 0.05 eV for Zr (2%; 4 molecules; 0.05 eV in the final-state part alone), 0.04 eV for N (1%; 8 molecules; 0.02 eV in the final-state part alone), 0.05 eV for C (1%; 10 molecules; 0.03 eV in the final-state part alone), 0.18 eV for Si (7%; 6 molecules; 0.11 eV in the final-state part alone) and 0.03 eV for F (3%; 8 molecules; 0.01 eV in the final-state part alone). In tests on a few insulators and semiconductors, a line moved by 0.03 eV on average and 0.16 at most with the holes twice as far apart, at the same coverage (21 holes, in PBEsol); by 0.03 eV on average and 0.10 at most with a thicker slab (9 holes, in PBEsol); by 0.01 eV on average and 0.08 at most with a finer k-mesh (15 holes, in PBEsol); by 0.03 eV on average and 0.13 at most with a cutoff of 600 eV and exact projectors (9 holes, in r²SCAN). No shift of a surface species from a free molecule was checked against measurements, and such a one also has the error of the face's vacuum level. The lines are for this coverage, and include the field of the species in the other cells. In three PBEsol tests outside metals, a quarter of the coverage moved a line by 0.14 to 0.37 eV, or 14 to 27% of the species' change to the vacuum level. A line also depends on its structure: bonds 0.02 Å shorter moved one molecule's Hf 4f by 0.22 eV.", "substrate": {"about": "Its own lines are of a hole on one atom near the clean slab's middle, which is only 6 Å under its outermost atoms, moved by their initial-state shifts to the mean of that element's atoms there.", "binding_energy_eV": {"Si 2p3/2": {"r²SCAN": 105.54, "HSE06": 105.72, "PBEsol": 105.63}}, "standard_deviation_of_those_atoms'_levels_in_r²SCAN_eV": {"Si": 0.11}, "electronic_permittivity_in_the_slab's_middle_in_r²SCAN": 11.4, "change_of_the_vacuum_level_from_the_clean_face's_in_r²SCAN_eV": -1.63}, "lines": [{"line": "Zr 3d5/2", "atom": "Zr1", "which_is": "Zr in ZrCp(NMe2)3, bonded to 3 N and 5 C, and to F of the surface", "atoms_like_it_with_itself": 1, "bond_lengths_ang": {"N": [2.06, 2.07, 2.39], "C": [2.5, 2.52, 2.53, 2.56, 2.58], "surface F": [2.29]}, "height_over_the_clean_face's_outermost_heavy_atom_ang": 2.2, "binding_energy_eV": {"r²SCAN": 186.79, "HSE06": 186.74, "PBEsol": 186.46}, "shifts": [{"from": "free ZrCp(NMe2)3's Zr bonded to 3 N and 5 C", "eV": {"r²SCAN": 1.33, "HSE06": 1.35, "PBEsol": 1.27}, "initial-state_part_in_r²SCAN_eV": 2.4, "final-state_part_in_r²SCAN_eV": -1.07}], "in_r²SCAN": {"bader_charge_without_and_with_the_hole_e": [2.31, 2.18], "species'_gain_of_bader_electrons_with_the_hole": 0.17, "correction_for_the_hole's_images_already_included_eV": 3.36}}, {"line": "N 1s", "atom": "N2", "which_is": "N in ZrCp(NMe2)3, bonded to 2 C and Zr, and to Si of the surface", "atoms_like_it_with_itself": 1, "bond_lengths_ang": {"C": [1.47, 1.49], "Zr": [2.39], "surface Si": [1.86]}, "height_over_the_clean_face's_outermost_heavy_atom_ang": 0.1, "binding_energy_eV": {"r²SCAN": 404.88, "HSE06": 405.01, "PBEsol": 404.96}, "shifts": [{"from": "free ZrCp(NMe2)3's N bonded to 2 C and Zr (the mean of 3 such atoms, at 402.79 eV in r²SCAN, which lie from 402.59 to 402.92)", "eV": {"r²SCAN": 2.09, "HSE06": 2.2, "PBEsol": 1.97}, "initial-state_part_in_r²SCAN_eV": 3.52, "final-state_part_in_r²SCAN_eV": -1.43}], "in_r²SCAN": {"bader_charge_without_and_with_the_hole_e": [-1.47, -1.3], "species'_gain_of_bader_electrons_with_the_hole": 0.22, "correction_for_the_hole's_images_already_included_eV": 2.99}}, {"line": "C 1s", "atom": "C3", "which_is": "C in ZrCp(NMe2)3, bonded to 3 H and N", "atoms_like_it_with_itself": 4, "bond_lengths_ang": {"H": [1.09, 1.1, 1.1], "N": [1.45]}, "height_over_the_clean_face's_outermost_heavy_atom_ang": 4.3, "binding_energy_eV": {"r²SCAN": 291.46, "HSE06": 291.46, "PBEsol": 291.42}, "shifts": [{"from": "free ZrCp(NMe2)3's C bonded to 3 H and N", "eV": {"r²SCAN": 0.65, "HSE06": 0.65, "PBEsol": 0.62}, "initial-state_part_in_r²SCAN_eV": 1.6, "final-state_part_in_r²SCAN_eV": -0.95}], "in_r²SCAN": {"bader_charge_without_and_with_the_hole_e": [0.33, -0.75], "species'_gain_of_bader_electrons_with_the_hole": 0.12, "range_of_the_like_atoms'_initial-state_shifts_from_this_one_eV": [-0.36, 0.12], "correction_for_the_hole's_images_already_included_eV": 3.57}}, {"line": "C 1s", "atom": "C4", "which_is": "C in ZrCp(NMe2)3, bonded to 3 H and N", "atoms_like_it_with_itself": 2, "bond_lengths_ang": {"H": [1.08, 1.09, 1.1], "N": [1.47]}, "height_over_the_clean_face's_outermost_heavy_atom_ang": 0.1, "binding_energy_eV": {"r²SCAN": 291.33, "HSE06": 291.39, "PBEsol": 291.21}, "shifts": [{"from": "free ZrCp(NMe2)3's C bonded to 3 H and N", "eV": {"r²SCAN": 0.52, "HSE06": 0.58, "PBEsol": 0.41}, "initial-state_part_in_r²SCAN_eV": 2.12, "final-state_part_in_r²SCAN_eV": -1.6}], "in_r²SCAN": {"bader_charge_without_and_with_the_hole_e": [0.35, -0.81], "species'_gain_of_bader_electrons_with_the_hole": 0.17, "range_of_the_like_atoms'_initial-state_shifts_from_this_one_eV": [0.0, 0.17], "correction_for_the_hole's_images_already_included_eV": 2.99}}, {"line": "N 1s", "atom": "N5", "which_is": "N in ZrCp(NMe2)3, bonded to 2 C and Zr", "atoms_like_it_with_itself": 2, "bond_lengths_ang": {"C": [1.45, 1.45], "Zr": [2.06]}, "height_over_the_clean_face's_outermost_heavy_atom_ang": 2.9, "binding_energy_eV": {"r²SCAN": 403.44, "HSE06": 403.45, "PBEsol": 403.61}, "shifts": [{"from": "free ZrCp(NMe2)3's N bonded to 2 C and Zr (the mean of 3 such atoms, at 402.79 eV in r²SCAN, which lie from 402.59 to 402.92)", "eV": {"r²SCAN": 0.65, "HSE06": 0.64, "PBEsol": 0.62}, "initial-state_part_in_r²SCAN_eV": 1.69, "final-state_part_in_r²SCAN_eV": -1.04}], "in_r²SCAN": {"bader_charge_without_and_with_the_hole_e": [-1.28, -1.2], "species'_gain_of_bader_electrons_with_the_hole": 0.12, "range_of_the_like_atoms'_initial-state_shifts_from_this_one_eV": [0.0, 0.29], "correction_for_the_hole's_images_already_included_eV": 3.4}}, {"line": "C 1s", "atom": "C6", "which_is": "C in ZrCp(NMe2)3, bonded to H, 2 C and Zr", "atoms_like_it_with_itself": 5, "bond_lengths_ang": {"H": [1.08], "C": [1.41, 1.42], "Zr": [2.5]}, "height_over_the_clean_face's_outermost_heavy_atom_ang": 3.8, "binding_energy_eV": {"r²SCAN": 290.71, "HSE06": 290.81, "PBEsol": 290.73}, "shifts": [{"from": "free ZrCp(NMe2)3's C bonded to H, 2 C and Zr", "eV": {"r²SCAN": 0.87, "HSE06": 0.86, "PBEsol": 0.84}, "initial-state_part_in_r²SCAN_eV": 1.84, "final-state_part_in_r²SCAN_eV": -0.97}], "in_r²SCAN": {"bader_charge_without_and_with_the_hole_e": [-0.11, -1.26], "species'_gain_of_bader_electrons_with_the_hole": 0.11, "range_of_the_like_atoms'_initial-state_shifts_from_this_one_eV": [-0.09, 0.04], "correction_for_the_hole's_images_already_included_eV": 3.43}}, {"line": "Si 2p3/2", "atom": "Si7", "which_is": "surface Si bonded to F and 3 Si, and to N of the species", "atoms_like_it_with_itself": 1, "bond_lengths_ang": {"F": [1.9], "Si": [2.39, 2.47, 2.5], "species N": [1.86]}, "height_over_the_clean_face's_outermost_heavy_atom_ang": -1.2, "binding_energy_eV": {"r²SCAN": 106.76, "HSE06": 106.98, "PBEsol": 106.72}, "shifts": [{"from": "the substrate's own line", "eV": {"r²SCAN": 1.22, "HSE06": 1.26, "PBEsol": 1.09}, "initial-state_part_in_r²SCAN_eV": 0.98, "final-state_part_in_r²SCAN_eV": 0.24}], "in_r²SCAN": {"bader_charge_without_and_with_the_hole_e": [1.26, 0.16], "correction_for_the_hole's_images_already_included_eV": 2.77}}, {"line": "F 1s", "atom": "F8", "which_is": "surface F bonded to Si, and to Zr of the species", "atoms_like_it_with_itself": 1, "bond_lengths_ang": {"Si": [1.9], "species Zr": [2.29]}, "height_over_the_clean_face's_outermost_heavy_atom_ang": 0.3, "binding_energy_eV": {"r²SCAN": 690.86, "HSE06": 690.77, "PBEsol": 690.78}, "in_r²SCAN": {"bader_charge_without_and_with_the_hole_e": [-0.86, -0.09], "correction_for_the_hole's_images_already_included_eV": 3.01}}], "agreement_of_the_functionals": {"shifts_whose_sign_they_agree_on": 7, "shifts_whose_sign_they_disagree_on": 0, "their_mean_span": "0.11 eV, or 10% of the shifts' mean size"}, "clean_face's_top_atoms'_binding_energies_in_r²SCAN_eV": ["F bonded to Si, 0.0 Å deep: 691.65", "Si bonded to F and 3 Si, 1.5 Å deep: 106.64", "Si bonded to 4 Si, 2.7 Å deep: 105.44"], "structure": {"about": "In Å, with z along the outward normal. The atoms with lines are numbered, and the rest of the species and the slab's nearest atoms follow.", "cell_ang": [[10.872, 0.0, 0.0], [0.0, 10.872, 0.0], [0.0, 0.0, 26.0]], "atoms": ["Zr1 0.00 0.00 0.00", "N2 -0.42 1.13 -2.06", "C3 -1.25 -1.75 2.14", "C4 -0.15 2.57 -2.06", "N5 -0.87 -1.71 0.74", "C6 1.90 -0.41 1.57", "Si7 0.36 0.05 -3.36", "F8 0.07 -1.20 -1.95", "C 2.02 1.55 0.40", "C 2.47 0.51 -0.44", "C 2.41 -0.70 0.28", "C 1.66 0.98 1.64", "H 1.97 2.60 0.13", "H 2.85 0.63 -1.45", "H 2.66 -1.68 -0.10", "H 1.72 -1.13 2.35", "H 1.27 1.51 2.49", "C -2.67 0.98 1.08", "N -1.26 1.35 0.94", "C -1.07 2.68 1.48", "H -2.96 0.97 2.14", "H -3.33 1.71 0.58", "H -2.87 0.00 0.66", "H -1.30 2.72 2.55", "H -1.73 3.41 0.98", "H -0.05 3.03 1.34", "C -0.83 -3.06 0.19", "H -0.16 -3.71 0.78", "H -1.83 -3.52 0.21", "H -0.49 -3.05 -0.83", "H -2.27 -2.14 2.26", "H -0.58 -2.41 2.71", "H -1.22 -0.76 2.59", "C -1.89 0.92 -2.10", "H -2.31 1.18 -3.08", "H -2.37 1.56 -1.36", "H -2.15 -0.12 -1.89", "H -0.52 3.05 -2.98", "H -0.68 3.03 -1.23", "H 0.91 2.76 -1.97", "F 2.97 3.27 -2.22", "F 2.77 -2.12 -2.30", "F -2.73 -2.26 -2.23", "F -0.13 6.04 -2.29", "F -3.01 3.68 -2.20", "Si -1.30 -0.77 -4.87", "Si 2.21 -1.55 -3.70", "Si 1.31 1.85 -4.80", "F -5.53 0.80 -2.25", "Si -4.15 2.09 -4.95", "Si -1.46 4.78 -4.97", "Si 3.20 2.85 -3.77", "Si -3.31 3.95 -3.77", "Si -2.27 -2.61 -3.74", "Si -2.72 0.64 -6.17", "Si -5.95 1.16 -3.77", "Si -0.54 6.56 -3.76", "Si -0.01 3.33 -6.16"]}, "run_times": ["the ground state of a slab in VASP, in PBEsol and then r²SCAN, with its answer to a field (118 atoms): 823 s on 16 vCPUs (AMD EPYC).", "the ground state of a slab in VASP, in PBEsol and then r²SCAN and then HSE06 (118 atoms): 936 s on 16 vCPUs (AMD EPYC).", "a core hole of a slab in VASP, in PBEsol and then r²SCAN, 8 runs (118 atoms): 319 to 586 s each on 16 vCPUs (AMD EPYC, Intel Xeon).", "a core hole of a slab in VASP, in PBEsol and then r²SCAN and then HSE06, 8 runs (118 atoms): 491 to 953 s each on 16 vCPUs (AMD EPYC, Intel Xeon)."]}